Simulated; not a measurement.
{"formula": "Sc3Mg6Ag", "space_group": "P2_1/m", "property": "electric field gradients and quadrupole couplings", "method": {"name": "r²SCAN", "program": "dft", "known_error": "In our tests on 74 crystals, none a known magnet or with a U, 83 quadrupole couplings lay typically 10% from the measured ones, but small ones can be far off, and in four salts with nearly degenerate d orbitals Fe's Mössbauer splittings were mostly 1.6 to 3 times too large."}, "notes": ["The gradients are for atoms at rest. Vzz is the tensor's principal value of largest size. A coupling is the size of eQVzz/h, for the isotope's tabulated quadrupole moment Q (Stone, IAEA, INDC(NDS)-0833, 2021). A site's number counts its element's sites in the structure's order.", "The gradients are those of the magnetic state, whose order, uneven filling of the orbitals or slight distortion can give a site a gradient or an asymmetry that the structure's symmetry forbids. Where it makes a site's atoms differ, the largest is given. An NQR line leaves out the hyperfine field of that order, which would split it.", "The remaining notes are on the crystal's structure and ground state.", "r²SCAN can give a metal moments that are too large, or that the real one lacks, and can choose the wrong order."], "caution": "Some of these results are doubtful; see the notes after them.", "values": {"sites": {"Sc1": {"Vzz_1e21_V_per_m2": 1.83, "asymmetry": 0.37, "Vzz_axis": "at 51° to its shortest bond (to Mg)", "isotope": "45Sc", "quadrupole_coupling_size_MHz": 9.73, "highest_NQR_line_MHz": 2.06}, "Sc2": {"Vzz_1e21_V_per_m2": -0.51, "asymmetry": 0.64, "Vzz_axis": "towards a neighbouring Mg", "isotope": "45Sc", "quadrupole_coupling_size_MHz": 2.7, "highest_NQR_line_MHz": 0.554}, "Sc3": {"Vzz_1e21_V_per_m2": -1.17, "asymmetry": 0.35, "Vzz_axis": "at 89° to its shortest bond (to Mg)", "isotope": "45Sc", "quadrupole_coupling_size_MHz": 6.24, "highest_NQR_line_MHz": 1.32}, "Mg1": {"Vzz_1e21_V_per_m2": -0.37, "asymmetry": 0.18, "isotope": "25Mg", "quadrupole_coupling_size_MHz": 1.8, "highest_NQR_line_MHz": 0.538}, "Mg2": {"Vzz_1e21_V_per_m2": -0.2, "asymmetry": 0.73, "isotope": "25Mg", "quadrupole_coupling_size_MHz": 0.986, "highest_NQR_line_MHz": 0.273}, "Mg3": {"Vzz_1e21_V_per_m2": -0.88, "asymmetry": 0.09, "isotope": "25Mg", "quadrupole_coupling_size_MHz": 4.23, "highest_NQR_line_MHz": 1.27}, "Mg4": {"Vzz_1e21_V_per_m2": 0.46, "asymmetry": 0.22, "isotope": "25Mg", "quadrupole_coupling_size_MHz": 2.22, "highest_NQR_line_MHz": 0.659}, "Mg5": {"Vzz_1e21_V_per_m2": 0.07, "asymmetry": 0.52, "isotope": "25Mg", "quadrupole_coupling_size_MHz": 0.351, "highest_NQR_line_MHz": 0.101}, "Mg6": {"Vzz_1e21_V_per_m2": 0.55, "asymmetry": 0.59, "isotope": "25Mg", "quadrupole_coupling_size_MHz": 2.66, "highest_NQR_line_MHz": 0.755}, "Ag": {"Vzz_1e21_V_per_m2": -3.15, "asymmetry": 0.5}}}, "structure": {"cell": {"a": 8.778, "b": 4.917, "c": 10.544, "beta": 104.16}, "sites": [["Sc", "2e", 0.0411, 0.25, 0.4002], ["Sc", "2e", 0.2462, 0.25, 0.0107], ["Sc", "2e", 0.8605, 0.25, 0.7931], ["Mg", "2e", 0.1773, 0.25, 0.7033], ["Mg", "2e", 0.3653, 0.25, 0.3218], ["Mg", "2e", 0.5487, 0.25, 0.8853], ["Mg", "2e", 0.6432, 0.25, 0.1848], ["Mg", "2e", 0.721, 0.25, 0.4903], ["Mg", "2e", 0.9395, 0.25, 0.0967], ["Ag", "2e", 0.4531, 0.25, 0.6059]], "relaxed_in": "r²SCAN", "starting_structure": "a calculated one from the Alexandria database"}, "ground_state": {"method": "r²SCAN", "program": "dft", "energy_above_hull_meV_per_atom": 33, "magnetic_order": "ferromagnetic"}, "notes_on_the_results": {"notes": ["At Mg1, Mg2, Mg3, Mg4, Mg5, Mg6 and Ag, a coarser mesh of k-points may change the gradient by up to a quarter, or by 0.04 × 10²¹ V/m² where it is small."]}, "run_times": {"this_property": ["r²SCAN single point with electric field gradients, 2 runs (20 atoms, spin-polarised): 73 s (200 k-points) and 94 s (420 k-points) on 16 vCPUs (AMD EPYC)."]}}